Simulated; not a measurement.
{"material": "amorphous Al₀.₉Lu₀.₁O₁.₅ on GaN", "family": "amorphous insulators on GaN and silicon carbide", "design": {"channel": "GaN", "host": "Al", "guest": "Lu", "share": 0.1, "nitrogen": 0}, "what": "one cell of amorphous Al₀.₉Lu₀.₁O₁.₅", "formula": "Al43Lu5O72", "method": "Quenched from the melt with the learned potential PET-MAD, which also gave the vibrations, and relaxed with its cell in r²SCAN (our DFT code). The gap with vibrations is from one snapshot, so its difference from the gap at rest is noisy. A gap is at Γ. It passes over one filled level for every 20 anions, and up to as many empty ones that are spread over fewer than ten atoms. Our DFT code is version 0.2.0, and VASP is version 6.6.1, in our patched build r10. PET-MAD gives forces in two ways, as the gradient of its energy and by a quicker direct prediction, which needn't agree with it. This cell was quenched with the gradient, and the glasses in the method's own check against measurements with the direct forces. The optical permittivity is from r²SCAN in VASP.", "check_against_measurements": {"summary": "Barriers for holes were compared with 18 photoemission values from three groups, mostly of simple oxides on GaN. A change of insulator within one group's values was 0.63 eV off, against 1.03 eV for predicting no change, but among the metal oxides alone it was hardly better than predicting no change. Barriers for electrons failed the same check (1.6 eV off, no better than no change), and oxynitrides, the interface's own dipole and the other properties are unchecked.", "properties": {"barrier for holes": {"bar": "missed, with an error in a change of 0.63 eV, where 0.5 was allowed and predicting no change gives 1.03", "least_change_taken_as_resolved": "0.65 eV"}}, "failed": {"barrier for electrons": "an error in a change of 1.63 eV, against a bar of 0.50 and 1.60 for predicting no change"}}, "known_limit": "Against 12 measured cases on GaN and SiC, ten of this method's conduction edges were within about 0.8 eV, as often high as low. MgO's was about 3 eV too low, and that of an oxide of Al and Ti 1.5 eV too high. So a change in the barrier for electrons between insulators was no better than predicting none.", "caveats": ["By our own rule, a cell is partly crystallised if its cations' strongest Bragg peak is over half a perfect crystal's. Glassy ones have 0.15 to 0.4 of it, and some lie between.", "The hybrid's gaps of these glasses can miss those of real films by about 2 eV either way. Silica's is 9.9 eV against a measured 8.9 (Afanas'ev and Stesmans, 2000), and MgO's barriers on GaN are 2.3 eV for holes and 0.1 for electrons, against a measured 1.2 and 2.8 (Supardan and colleagues, 2019)."], "quench_ps": 13.8, "partly_crystallised": false, "density_g_cm3": 3.842, "optical_permittivity_zz": 2.818, "gap_ev": {"r2scan": 4.632, "hse06": 5.725, "dielectric_dependent_pbe0": 7.519, "dielectric_dependent_pbe0_with_vibrations": 7.21}, "cations": {"Al": {"anions_around": 4.535, "median_bond_angstrom": 1.805}, "Lu": {"anions_around": 6.8, "median_bond_angstrom": 2.291}}, "largest_force_left_ev_angstrom": 0.052, "structure_from_learned_potential": {"lattice_angstrom": [[11.108, 0.0, 0.0], [0.0, 11.108, 0.0], [0.0, 0.0, 11.108]], "sites_fractional": [["O", 0.7127, 0.7481, 0.9668], ["O", 0.7842, 0.3384, 0.742], ["O", 0.1464, 0.2557, 0.5992], ["O", 0.8534, 0.6621, 0.6044], ["O", 0.3671, 0.0837, 0.9339], ["O", 0.7078, 0.4606, 0.5744], ["O", 0.4822, 0.7874, 0.3968], ["Al", 0.1866, 0.7999, 0.6504], ["Lu", 0.9332, 0.5401, 0.2743], ["O", 0.1964, 0.0639, 0.1545], ["O", 0.9178, 0.8073, 0.3756], ["O", 0.5611, 0.9699, 0.2612], ["O", 0.9866, 0.1985, 0.4431], ["O", 0.5289, 0.9979, 0.4928], ["Al", 0.2815, 0.9976, 0.04], ["O", 0.7997, 0.9311, 0.0971], ["Al", 0.1604, 0.5738, 0.3936], ["Al", 0.3775, 0.9446, 0.4904], ["Lu", 0.0772, 0.0483, 0.5565], ["Lu", 0.1872, 0.4741, 0.0049], ["O", 0.5264, 0.5577, 0.4811], ["Al", 0.0412, 0.0232, 0.1348], ["Al", 0.5854, 0.1637, 0.0373], ["Al", 0.8454, 0.0309, 0.7303], ["Al", 0.754, 0.3483, 0.8973], ["Lu", 0.8914, 0.6112, 0.9785], ["Al", 0.7046, 0.0071, 0.2081], ["O", 0.0144, 0.8749, 0.1829], ["O", 0.7434, 0.1067, 0.6352], ["Al", 0.5867, 0.0742, 0.6183], ["Al", 0.2916, 0.2179, 0.545], ["Al", 0.3153, 0.2239, 0.8658], ["O", 0.3576, 0.2298, 0.7145], ["O", 0.7985, 0.0404, 0.3435], ["Al", 0.9909, 0.6958, 0.5391], ["Lu", 0.6573, 0.637, 0.1923], ["Al", 0.7563, 0.7741, 0.6592], ["O", 0.9021, 0.3487, 0.2607], ["O", 0.3086, 0.5826, 0.4409], ["O", 0.2544, 0.2041, 0.3656], ["Al", 0.6861, 0.4242, 0.4137], ["O", 0.1209, 0.6797, 0.2844], ["Al", 0.8695, 0.2034, 0.3355], ["O", 0.9921, 0.4831, 0.0808], ["O", 0.4512, 0.6532, 0.6573], ["Al", 0.0571, 0.5615, 0.7763], ["O", 0.4755, 0.2167, 0.1337], ["O", 0.3778, 0.3534, 0.5262], ["O", 0.712, 0.8152, 0.2826], ["Al", 0.4109, 0.7032, 0.7963], ["Al", 0.2176, 0.3255, 0.2715], ["O", 0.948, 0.15, 0.1749], ["Al", 0.229, 0.0578, 0.313], ["Al", 0.4776, 0.9782, 0.8753], ["O", 0.9125, 0.9562, 0.5877], ["O", 0.711, 0.8528, 0.5238], ["O", 0.5252, 0.4414, 0.7474], ["O", 0.7209, 0.5047, 0.9375], ["Al", 0.4413, 0.8635, 0.2442], ["O", 0.1325, 0.411, 0.377], ["O", 0.0014, 0.0499, 0.982], ["Al", 0.076, 0.8297, 0.3372], ["Al", 0.8397, 0.9243, 0.4539], ["O", 0.2598, 0.7388, 0.7865], ["O", 0.574, 0.2351, 0.6031], ["O", 0.9747, 0.3943, 0.625], ["O", 0.2778, 0.6632, 0.017], ["Al", 0.4868, 0.3577, 0.1966], ["Al", 0.9746, 0.3203, 0.1208], ["O", 0.3672, 0.886, 0.1026], ["O", 0.9024, 0.5449, 0.7978], ["O", 0.2822, 0.0604, 0.5408], ["O", 0.4922, 0.7233, 0.1704], ["O", 0.452, 0.8219, 0.8953], ["Al", 0.4123, 0.6884, 0.5049], ["O", 0.517, 0.0017, 0.7323], ["O", 0.5393, 0.4682, 0.0968], ["Al", 0.8436, 0.4848, 0.6643], ["O", 0.7646, 0.2837, 0.4441], ["Al", 0.5051, 0.4289, 0.9403], ["O", 0.1273, 0.937, 0.7187], ["O", 0.7481, 0.5369, 0.3252], ["Al", 0.0923, 0.0349, 0.8463], ["O", 0.3254, 0.8159, 0.5658], ["O", 0.5919, 0.0053, 0.98], ["O", 0.1026, 0.807, 0.5035], ["Al", 0.6092, 0.8826, 0.4007], ["O", 0.5519, 0.3811, 0.3406], ["Al", 0.0465, 0.3348, 0.4952], ["O", 0.0965, 0.9911, 0.3641], ["O", 0.8736, 0.2864, 0.9903], ["Al", 0.6463, 0.6346, 0.8823], ["O", 0.794, 0.0639, 0.8876], ["Al", 0.5775, 0.5513, 0.6364], ["O", 0.163, 0.1852, 0.8518], ["O", 0.663, 0.6594, 0.7272], ["O", 0.7838, 0.8787, 0.7768], ["O", 0.1421, 0.3245, 0.1323], ["O", 0.6068, 0.2889, 0.9328], ["O", 0.0711, 0.6514, 0.9135], ["O", 0.3527, 0.3658, 0.9364], ["Al", 0.8617, 0.8224, 0.2125], ["Al", 0.0703, 0.2783, 0.7455], ["Al", 0.7317, 0.266, 0.6051], ["Al", 0.4149, 0.7417, 0.0363], ["O", 0.0094, 0.5683, 0.4512], ["Al", 0.4643, 0.3275, 0.661], ["O", 0.8526, 0.6735, 0.1557], ["O", 0.332, 0.9424, 0.3346], ["Al", 0.4186, 0.4564, 0.4095], ["O", 0.9842, 0.1274, 0.7386], ["O", 0.719, 0.144, 0.1229], ["O", 0.1795, 0.9168, 0.9478], ["Al", 0.1868, 0.7587, 0.9256], ["Al", 0.7331, 0.9168, 0.9395], ["O", 0.4894, 0.6056, 0.9093], ["O", 0.3473, 0.4143, 0.2615], ["Al", 0.8571, 0.1248, 0.0229], ["O", 0.1177, 0.4207, 0.8241], ["O", 0.0938, 0.6587, 0.6607]]}, "structure_after_r2scan": {"lattice_angstrom": [[11.846, -0.067, -0.001], [-0.067, 10.508, 0.133], [-0.001, 0.133, 11.069]], "sites_fractional": [["O", 0.7001, 0.7738, 0.9691], ["O", 0.7699, 0.3579, 0.7544], ["O", 0.1411, 0.268, 0.6102], ["O", 0.8623, 0.6646, 0.6193], ["O", 0.3706, 0.085, 0.9367], ["O", 0.7085, 0.4759, 0.5804], ["O", 0.5008, 0.7825, 0.3884], ["Al", 0.194, 0.7714, 0.632], ["Lu", 0.917, 0.5396, 0.2774], ["O", 0.1846, 0.0285, 0.1393], ["O", 0.933, 0.7802, 0.4122], ["O", 0.578, 0.9753, 0.265], ["O", 0.9735, 0.2296, 0.4717], ["O", 0.5275, 0.0013, 0.4979], ["Al", 0.2858, 0.9827, 0.0318], ["O", 0.7948, 0.958, 0.0942], ["Al", 0.1823, 0.5948, 0.3869], ["Al", 0.3775, 0.9615, 0.4907], ["Lu", 0.0719, 0.0601, 0.5446], ["Lu", 0.1874, 0.4726, 0.0124], ["O", 0.5265, 0.535, 0.4916], ["Al", 0.0385, 0.9994, 0.0928], ["Al", 0.5859, 0.1714, 0.0428], ["Al", 0.8503, 0.0427, 0.7254], ["Al", 0.7462, 0.3675, 0.9112], ["Lu", 0.9185, 0.6419, 0.9839], ["Al", 0.7157, 0.0272, 0.2266], ["O", 0.991, 0.8755, 0.1946], ["O", 0.7398, 0.1206, 0.6422], ["Al", 0.5934, 0.0779, 0.6204], ["Al", 0.2787, 0.2254, 0.5717], ["Al", 0.3047, 0.22, 0.8678], ["O", 0.3509, 0.2387, 0.7194], ["O", 0.8131, 0.0708, 0.3498], ["Al", 0.9883, 0.6699, 0.5347], ["Lu", 0.6507, 0.595, 0.1524], ["Al", 0.7657, 0.7792, 0.6632], ["O", 0.9029, 0.3358, 0.2582], ["O", 0.3297, 0.5927, 0.4161], ["O", 0.2144, 0.1868, 0.3595], ["Al", 0.6588, 0.4429, 0.4189], ["O", 0.1012, 0.6577, 0.266], ["Al", 0.8566, 0.2308, 0.3759], ["O", 0.9867, 0.4942, 0.0874], ["O", 0.4852, 0.6867, 0.6475], ["Al", 0.045, 0.5337, 0.7795], ["O", 0.4729, 0.2004, 0.1337], ["O", 0.3719, 0.347, 0.5212], ["O", 0.7503, 0.8616, 0.3095], ["Al", 0.4235, 0.7101, 0.7857], ["Al", 0.2023, 0.3296, 0.2854], ["O", 0.9681, 0.1441, 0.1092], ["Al", 0.2224, 0.0376, 0.299], ["Al", 0.4809, 0.9896, 0.8778], ["O", 0.9089, 0.9682, 0.575], ["O", 0.7118, 0.8559, 0.5301], ["O", 0.5117, 0.4479, 0.7465], ["O", 0.7209, 0.5247, 0.9681], ["Al", 0.459, 0.8701, 0.2431], ["O", 0.1504, 0.428, 0.4026], ["O", 0.0067, 0.9499, 0.9477], ["Al", 0.0626, 0.8082, 0.331], ["Al", 0.8385, 0.9146, 0.4444], ["O", 0.2772, 0.706, 0.7638], ["O", 0.5711, 0.2464, 0.6075], ["O", 0.9798, 0.4063, 0.668], ["O", 0.2954, 0.6513, 0.0107], ["Al", 0.4675, 0.3476, 0.1929], ["Al", 0.9739, 0.3214, 0.1167], ["O", 0.3743, 0.8802, 0.1089], ["O", 0.9005, 0.5519, 0.8222], ["O", 0.2816, 0.0651, 0.5513], ["O", 0.5172, 0.7265, 0.1593], ["O", 0.4414, 0.8289, 0.8935], ["Al", 0.4247, 0.6929, 0.4982], ["O", 0.5219, 0.0071, 0.7346], ["O", 0.5173, 0.4629, 0.0883], ["Al", 0.8385, 0.5007, 0.6832], ["O", 0.7431, 0.3004, 0.4519], ["Al", 0.4905, 0.4293, 0.9296], ["O", 0.1272, 0.912, 0.6897], ["O", 0.7328, 0.5361, 0.3129], ["Al", 0.1005, 0.9958, 0.8289], ["O", 0.3268, 0.8128, 0.5498], ["O", 0.596, 0.0189, 0.9722], ["O", 0.1324, 0.7252, 0.4755], ["Al", 0.6124, 0.8908, 0.4105], ["O", 0.5404, 0.3877, 0.3272], ["Al", 0.0392, 0.3742, 0.5159], ["O", 0.1129, 0.9579, 0.3775], ["O", 0.859, 0.3069, 0.9972], ["Al", 0.6522, 0.6489, 0.8885], ["O", 0.8014, 0.0845, 0.8873], ["Al", 0.5854, 0.5582, 0.6426], ["O", 0.1663, 0.1564, 0.8502], ["O", 0.679, 0.6554, 0.7347], ["O", 0.7869, 0.89, 0.776], ["O", 0.1315, 0.3325, 0.146], ["O", 0.6034, 0.3019, 0.9337], ["O", 0.0922, 0.6375, 0.9116], ["O", 0.3451, 0.3662, 0.9368], ["Al", 0.8466, 0.8346, 0.1916], ["Al", 0.0703, 0.2646, 0.7585], ["Al", 0.7176, 0.2893, 0.6157], ["Al", 0.4244, 0.7364, 0.0355], ["O", 0.9687, 0.5204, 0.463], ["Al", 0.4575, 0.331, 0.6548], ["O", 0.8345, 0.679, 0.1512], ["O", 0.3496, 0.9571, 0.3305], ["Al", 0.415, 0.4502, 0.4007], ["O", 0.9906, 0.1164, 0.7389], ["O", 0.7124, 0.1662, 0.1294], ["O", 0.2108, 0.9004, 0.921], ["Al", 0.2112, 0.7369, 0.9037], ["Al", 0.7302, 0.9365, 0.932], ["O", 0.5022, 0.6122, 0.9033], ["O", 0.3383, 0.3981, 0.2612], ["Al", 0.8364, 0.1398, 0.0309], ["O", 0.1131, 0.3988, 0.8483], ["O", 0.0841, 0.644, 0.6655]]}, "run_times": ["r²SCAN and HSE06 on the channel's crystal in our DFT code (4 atoms): 11 s on 16 vCPUs (Intel Xeon).", "melt and quench of the insulator on the channel with PET-MAD, 10 runs (302 atoms): 907 to 1,875 s each on 16 vCPUs (AMD EPYC, Intel Xeon).", "r²SCAN relaxation of the stack in our DFT code, 10 runs (392 atoms): 325 to 729 s each on 16 vCPUs (AMD EPYC, Intel Xeon).", "melt, quench and vibrations of the glass with PET-MAD, on its energy's gradient, 6 runs (120 atoms): 2,595 to 2,861 s each on 4 vCPUs (Intel Xeon).", "r²SCAN relaxation of the glass in our DFT code, 6 runs (120 atoms): 81 to 451 s each on 16 vCPUs (AMD EPYC, Intel Xeon).", "levels of the glass in our DFT code, once with HSE06 and twice with dielectric-dependent PBE0, 6 runs (120 atoms): 191 to 364 s each on 16 vCPUs (AMD EPYC, Intel Xeon)."]}